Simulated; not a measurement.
{"formula": "SnP2S6", "space_group": "R3", "property": "relaxed structure and ground state", "method": {"name": "PBE", "program": "VASP 6.6.1", "in_general": "The crystal is relaxed with density functional theory in VASP, a plane-wave PAW code, using PBE, a GGA functional, with spin. DFT starts from a learned potential's guess (PET-MAD or PET-OMat) where that lies near the starting structure, and from the starting structure too where the guess goes far. A few collinear magnetic orders are tried wherever a moment survives, and the relaxation keeps the starting symmetry unless such an order lowers it. All this is at 0 K, for perfectly ordered crystals, without zero-point energy, spin–orbit coupling, a Hubbard U or long-range dispersion forces. VASP gives the energies, forces and stresses, and our own optimiser moves the atoms and the cell, with the stress corrected for the finite cutoff."}, "values": {"volume_Å3_per_atom": 27.2, "density_g_per_cm3": 2.53, "formation_energy_eV_per_atom": -0.279, "band_gap_eV": 1.22, "least_direct_gap_eV": 1.44, "magnetic_order": "none"}, "structure": {"cell": {"a": 6.142, "c": 22.475}, "sites": [["Sn", "3a", 0, 0, 0], ["P", "3a", 0, 0, 0.2834], ["P", "3a", 0, 0, 0.3831], ["S", "9b", 0.0235, 0.3383, 0.075], ["S", "9b", 0.0238, 0.6858, 0.9249]], "relaxed_in": "PBE", "starting_structure": "a calculated one from the Materials Project", "before_relaxation": {"space_group": "R3", "cell": {"a": 6.059, "c": 20.255}, "sites": [["Sn", "3a", 0, 0, 0], ["P", "3a", 0, 0, 0.2782], ["P", "3a", 0, 0, 0.3877], ["S", "9b", 0.0183, 0.3397, 0.0816], ["S", "9b", 0.0191, 0.6808, 0.9179]]}}, "notes_on_the_results": {"notes": ["Relaxed SnP₂S₆: space group R3, 9 atoms in the primitive cell, 27.20 Å³ per atom, 2.53 g/cm³", "Neighbours: Sn has 6 S at 2.62 Å [SnS₆ octahedron, angles 83 to 101°]. P1 has 3 S at 2.04 Å and 1 P at 2.24 Å. P2 has 3 S at 2.04 Å and 1 P at 2.24 Å. S1 has 1 P at 2.04 Å and 1 Sn at 2.62 Å (P–S–Sn 105°). S2 has 1 P at 2.04 Å and 1 Sn at 2.62 Å (P–S–Sn 105°).", "The strongest bonds, judged by their lengths, form layers, and the shortest contact between those is S–S at 4.57 Å.", "Formation energy: −0.279 eV per atom, from grey Sn (space group Fd-3m), black P (space group Cmce; measured enthalpies usually start from red P or else from white P, which lies higher) and orthorhombic S₈ (space group Fddd).", "Magnetism: no moments survive from a start with parallel spins.", "Band gap (PBE): 1.22 eV, indirect, from a point near k = (0.33, 0.33, 0) to Γ. The least direct gap is 1.44 eV, at a point near k = (0.33, 0.32, 0.24). Here k is in the reciprocal axes of the conventional cell."]}, "run_times": {"this_calculation": ["VASP, PBE single point (9 atoms, 25 k-points, spin-polarised, light settings): 17 s on 16 vCPUs (Intel Xeon).", "The learned potential PET-OMat, finite-difference Hessian to precondition DFT's relaxation, 3 runs (9 atoms): 6 to 11 s each on 4 vCPUs, summing to 23 s.", "VASP, PBE relaxation, 3 runs (9 atoms): from 41 s (25 k-points, 3 steps) to 2.1 min (25 k-points, 10 steps) on 16 vCPUs, summing to 3.7 min.", "VASP, PBE single point with band energies (9 atoms, 49 k-points, bands at 126 k-points): 75 s on 16 vCPUs (AMD EPYC).", "Together these used 86 vCPU-minutes."]}}